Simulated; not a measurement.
{"formula": "Ba6RhAg2Au", "space_group": "P2_1/c", "property": "orbital make-up of the electronic states", "method": {"name": "r²SCAN, with Löwdin's projections of the states", "program": "our DFT code", "known_error": "In our tests on 61 crystals, our DFT code and VASP agreed within 0.05 eV on a centre and 1 point on a share nine times in ten, but another choice of orbitals often changes a share by 10 to 60% of itself, and typically moves a centre by 0.1 eV, or by 0.3 for an early metal's d and 0.7 for a metal's p."}, "notes": ["Our DFT code projects the states on free atoms' orbitals, made orthogonal by Löwdin's method, and our own script averages over energy, so counts and shares are approximate.", "A shell's centre is the mean energy of the middle 80% of its filled states, over all its element's atoms, and its marks are the means around their 10% and 90% points. Its count includes its share of the bonds, so a formally empty shell has one too.", "Energies are from the Fermi level, and states are counted down to −12 eV, or −17 for Ba 5p. A shell may have gaps between its marks, so its centre is a mean and needn't be a level. Weight in a distant band can pull a mark far out, and the centre too.", "Densities of states are of both spins, and are converged to about 5%, except beside narrow peaks and in dips. Those at the Fermi level are averaged over about 0.1 eV, so beside a steep edge they take in its tail.", "The rest of the states lies in shells that aren't named, such as most elements' outer s, or in no orbital, as between the atoms. Most metals' empty p shells aren't projected on, so their neighbours' counts and shares take in part of that weight.", "The empty d shell of Ba is projected on for the shares, and not for the counts.", "The d shell of Ba is wide enough to take in part of the neighbours' states, so its weight at the Fermi level can be too high.", "These states are calculated without spin–orbit coupling, which would split Au 5d and Ba 5p."], "structure": {"cell": {"a": 7.942, "b": 8.802, "c": 14.055, "beta": 123.03}, "sites": [["Ba", "4e", 0.105, 0.0406, 0.2408], ["Ba", "4e", 0.231, 0.6952, 0.0658], ["Ba", "4e", 0.3761, 0.1729, 0.0623], ["Rh", "2a", 0, 0, 0], ["Ag", "4e", 0.3031, 0.1063, 0.7545], ["Au", "2d", 0.5, 0, 0.5]], "relaxed_in": "r²SCAN", "starting_structure": "a calculated one from the Alexandria database"}, "values": {"filled_shells": {"Ba 5p": {"electrons_per_atom": 6.0, "centre_eV": -14.26, "lower_mark_eV": -14.5, "upper_mark_eV": -14.1}, "Rh 4d": {"electrons_per_atom": 9.1, "centre_eV": -1.88, "lower_mark_eV": -2.0, "upper_mark_eV": -1.7}, "Ag 4d": {"electrons_per_atom": 9.9, "centre_eV": -4.78, "lower_mark_eV": -4.9, "upper_mark_eV": -4.7}, "Au 5d": {"electrons_per_atom": 9.8, "centre_eV": -4.79, "lower_mark_eV": -4.9, "upper_mark_eV": -4.7}}, "states_at_the_fermi_level_per_eV_per_atom": 0.65, "mean_states_per_eV_per_atom_in_ranges_from_the_fermi_level": {"−1.5 to 0 eV": 0.45, "−0.3 to 0 eV": 0.66, "0 to 0.3 eV": 0.63, "0 to 1.5 eV": 1.2}, "shares_at_the_fermi_level_percent": {"Ba 5d": 63, "Rh 4d": 2, "the rest": 34}, "states_at_the_fermi_level_per_eV_per_atom_of_its_element": {"Ba 5d": 0.68, "Rh 4d": 0.13, "Ag 4d": 0.015, "Au 5d": 0.024}}, "ground_state": {"method": "r²SCAN", "program": "our DFT code", "energy_above_hull_meV_per_atom": 23, "magnetic_order": "none"}, "notes_on_the_results": {"notes": ["Within 1.5 eV of the Fermi level the density of states, per eV and atom and averaged over about 0.1 eV, is highest (1.73) at +1.40 eV. Within 1.5 eV of the Fermi level it is lowest (0.030) at −1.10 eV."]}, "run_times": {"this_property": ["Our DFT code, r²SCAN single point with density of states, 2 runs (20 atoms, 60 k-points, 432-point k-mesh for the density of states): 2.6 to 2.7 min each on 16 vCPUs (AMD EPYC).", "Of these, the runs added for the analysis of the shells (methods run: r²SCAN) used 43 vCPU-minutes.", "Of these, the runs added for the analysis of the Fermi level (methods run: r²SCAN) used 41 vCPU-minutes.", "A calculation may also rest on runs that weren't added for it."]}}